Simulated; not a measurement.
{"what": "The least recoil energy that knocks Hf(OH₂) off a surface, as in sputtering and in the ion step of plasma atomic layer etching", "surface": "hydroxylated monoclinic HfO₂(001), with 7.6 bridging OH per nm², then modified (added HCl: 6 in the cell, or 5.7 per nm²)", "kick": "It's given to the group Hf(OH₂), led by its Hf, along the outward normal. All its atoms get the same velocity, whereas a real collision usually hits one. Of a recoil of the Hf alone, only 91% would be the motion of the group as a whole, so its threshold could be quite different.", "series": "Other records change the material, its ending, the modifier, its coverage, the kicked atoms or the angle.", "method": "Born–Oppenheimer molecular dynamics in plane-wave PAW DFT, with r²SCAN in VASP, a cutoff of 400 eV and no dipole correction. It has Γ alone, Gaussian smearing of 0.08 eV, whose free energy it follows, and the PAW files Cl, H, Hf_pv and O.", "search": "The kicked atoms are given one common velocity, and the rest start still, at 0 K. Velocity Verlet moves them on VASP's forces, with no thermostat and a time step that keeps each move under about 0.1 Å. As bonds stretch, the electrons are solved again from spin-polarised starts, and a lower state is taken. A trial near the threshold then goes back to about where that state became the lower. The energy that it still gains is added to the outward motion of the kicked atoms and their ligands. A trial ends once the leading atom has turned back, or has come clear, with whatever it carries, by 2.5 Å more than the covalent radii's sum and at least 4 Å, or by 0.8 Å less once it's over the whole slab and pulled by under 0.2 eV/Å. One that does neither in 1.6 ps or 700 steps, or that nears the slab's next image, counts as not leaving. One that is clear counts as leaving if it has energy to spare. That is its kinetic energy along the normal, less the binding that remains and the numerical drift of the total energy, of which a hot molecule, or one with atoms that weren't kicked, is charged only its rise's share. The binding comes from the slab and the fragment calculated apart, each neutral and as it stands. Kicks are tried until one that takes it off and one that doesn't lie within 6%. That assumes that a stronger kick never does less, which can fail where the atom runs into others or can take them with it. Where that seemed likely, a weaker kick was tried too.", "limits": "This is one site and one direction, and counts only the first flight. What leaves is taken to be neutral, and the electrons stay in their lowest state that was found. Their total spin is free to change, which a real flight may be too quick for, and would then cost more. There are no vibrations, which would spread the threshold, and no spin–orbit coupling, which would lower it for a heavy open-shell atom. It isn't the ion energy at which sputtering begins, since an ion passes on only part of its energy, and that has to be turned outwards.", "check_against_measurements": "Three thresholds in r²SCAN were checked against electron-beam damage. A threshold's largest part is the energy to free an atom, which was checked by 24 elements' cohesive energies, without zero-point or spin–orbit terms. In r²SCAN those are a mean of 0.36 eV (6%) off, and the differences between elements 0.51 eV (25%), of which 94% have the right sign. The three thresholds meet the marks that were set beforehand, and those differences miss theirs, of 20%. Neither check has a surface of this sort, so it's unchecked.", "slab": "Hf₃₂Cl₆H₂₂O₇₂, over 106 Å². The slab was cut from the bulk crystal, with 4 trilayers, of which the lowest is held. Water was split on it, at places that were sought with the learned potential PET-MAD and ranked in r²SCAN+rVV10. Its back has the same ending, which is held too. The modified layer is the lowest, in r²SCAN+rVV10 in our DFT code, of those that learned potentials proposed after 12,732 trial structures. A plasma leaves a layer that is less ordered, and often thicker. Its lattice is r²SCAN+rVV10's, from our DFT code. Its free atoms were relaxed in r²SCAN in VASP, to a largest force of 0.03 eV/Å.", "threshold_in_r²SCAN": {"eV": 13.3, "between_eV": [12.91, 13.62], "found": "as the middle of those two kicks, to within 2.7%", "the_Hf_leaves_just_above_it_as": "HfCl₂(OH)₂(OH₂), so stretched that it may come apart"}, "the_kicked_atoms": {"about": "In r²SCAN, before the kick. Bonds are judged by distance, up to 1.25 times the covalent radii's sum, but none is counted between a compound's cations, and only one for an H on a non-metal. Bader's charges scatter by about 0.1 e between like atoms.", "kicked_mass_Da": 196.5, "depth_of_the_Hf_under_the_highest_atom_Å": 3.2, "bonds_to_the_rest_Å": {"Hf–O": [1.99, 2.04, 2.05, 2.1, 2.32], "Hf–Cl": [2.67]}, "bonds_within_the_group_Å": {"Hf–O": [2.26], "O–H": [0.98, 0.99]}, "in_the_way": "Going straight, a kicked Hf would pass 2.05 Å from Cl 77. They're 2.68 Å apart at rest, and their covalent radii sum to 2.77. That atom is carried off too.", "Bader_charges_e": {"the_kicked_Hf": 2.63, "the_whole_group": 2.63, "mean_of_the_atoms_that_hold_it": {"Cl": -0.69, "O": -1.32}}, "the_slab's_gap_on_these_k_points_eV": 4.31}, "frozen_removal_energy": {"about": "The energy to take the kicked atoms far away with every atom frozen, theirs and the slab's, as single points on the r²SCAN structure. The slab and the free atoms are each neutral, and each the lowest that a few starting spins led to. The other methods start from r²SCAN's electronic states, and only rVV10 has long-range dispersion. Nothing relaxes, so it's more than a desorption energy.", "eV": {"r²SCAN": 24.75, "r²SCAN+rVV10": 25.26, "PBEsol": 24.5, "RPBE": 21.7, "HSE06": 24.94}, "the_methods": "agree that it costs energy", "spread_eV": 3.56, "spread_%_of_r²SCAN's": 14.4, "moments_in_r²SCAN_μB": {"free Hf(OH₂)": 2, "the slab that is left": 4.0}}, "trials_in_r²SCAN": [{"kick_eV": 10.97, "outcome": "the Hf turned back", "after_fs": 228, "steps_calculated": 152, "drift_of_the_total_energy_%_of_the_kick": 4.0}, {"kick_eV": 12.24, "outcome": "the Hf turned back", "after_fs": 279, "steps_calculated": 186, "highest_rise_of_the_group's_centre_Å": 2.77, "drift_of_the_total_energy_%_of_the_kick": 4.6}, {"kick_eV": 12.91, "outcome": "the Hf turned back", "after_fs": 267, "steps_calculated": 178, "highest_rise_of_the_group's_centre_Å": 2.99, "drift_of_the_total_energy_%_of_the_kick": 4.3}, {"kick_eV": 13.62, "outcome": "HfCl₂(OH)₂(OH₂) leaves, and is so stretched that it may come apart", "kicked_atoms_that_the_Hf_left_behind": ["H₂O"], "after_fs": 628, "steps_calculated": 428, "highest_rise_of_the_group's_centre_Å": 7.48, "binding_that_remains_eV": 0.03, "spare_eV": 0.73, "drift_of_the_total_energy_%_of_the_kick": 8.7}, {"kick_eV": 14.86, "outcome": "HfCl₂(OH)₂(OH₂) leaves", "after_fs": 421, "steps_calculated": 287, "highest_rise_of_the_group's_centre_Å": 6.98, "binding_that_remains_eV": 0.02, "spare_eV": 2.25, "drift_of_the_total_energy_%_of_the_kick": 6.7}, {"kick_eV": 15.68, "outcome": "HfCl₂(OH)₂(OH₂) leaves", "after_fs": 475, "steps_calculated": 331, "highest_rise_of_the_group's_centre_Å": 7.8, "binding_that_remains_eV": 0.46, "spare_eV": 1.39, "drift_of_the_total_energy_%_of_the_kick": 5.8}, {"kick_eV": 19.41, "outcome": "HfCl₃(OH)₂(OH₂) leaves", "after_fs": 352, "steps_calculated": 295, "highest_rise_of_the_group's_centre_Å": 7.9, "kinetic_energy_along_the_normal_eV": 4.47, "binding_that_remains_eV": 2.2, "spare_eV": 1.96, "drift_of_the_total_energy_%_of_the_kick": 5.3}, {"kick_eV": 20.77, "outcome": "HfCl₃(OH)₂(OH₂) leaves", "after_fs": 270, "steps_calculated": 228, "highest_rise_of_the_group's_centre_Å": 6.66, "kinetic_energy_along_the_normal_eV": 6.11, "binding_that_remains_eV": 3.81, "spare_eV": 1.96, "drift_of_the_total_energy_%_of_the_kick": 5.1}, {"kick_eV": 23.07, "outcome": "HfCl₃(OH)₂(OH₂) leaves, and is so stretched that it may come apart", "after_fs": 274, "steps_calculated": 218, "highest_rise_of_the_group's_centre_Å": 7.13, "kinetic_energy_along_the_normal_eV": 7.25, "binding_that_remains_eV": 3.43, "spare_eV": 3.45, "drift_of_the_total_energy_%_of_the_kick": 4.4}, {"kick_eV": 34.95, "outcome": "HfCl₂(OH)₂(OH₂) leaves, and is so stretched that it may come apart", "after_fs": 293, "steps_calculated": 346, "highest_rise_of_the_group's_centre_Å": 10.33, "kinetic_energy_along_the_normal_eV": 13.95, "binding_that_remains_eV": 0.2, "spare_eV": 13.32, "drift_of_the_total_energy_%_of_the_kick": 3.8}], "the_slowest_flight_that_left": {"about": "In r²SCAN, after the kick of 13.62 eV. The rise, the kinetic energy and the pull are along the normal, for the centre of mass of the kicked atoms with any ligands that hung on them, less any that have broken away. Their moment is that within the PAW spheres, which hold only part of it.", "columns": ["fs", "rise_Å", "kinetic_energy_eV", "the_cell's_potential_energy_eV", "pull_back_eV_per_Å", "moment_μB"], "rows": [[14.8, 0.53, 11.69, 1.6, 5.34, 0.0], [29.8, 1.01, 9.21, 3.17, 4.91, 0.0], [47.8, 1.51, 6.79, 4.65, 4.93, 0.0], [70.3, 2.03, 4.14, 6.77, 5.13, 0.0], [100.3, 2.52, 1.81, 8.17, 2.71, 0.0], [146.79, 3.01, 0.71, 8.0, 0.85, 0.0], [197.79, 3.51, 1.63, 8.49, -1.41, 0.0], [239.56, 4.01, 0.96, 8.89, 2.38, 0.0], [316.01, 4.51, 0.77, 8.66, -4.25, 0.0], [364.81, 5.01, 1.0, 8.15, 0.6, 0.0], [418.61, 5.51, 1.05, 8.38, -0.1, 0.0], [477.11, 6.01, 0.67, 9.22, -0.87, 0.0], [525.71, 6.5, 1.38, 8.52, 2.44, 0.0], [572.35, 7.0, 0.51, 8.99, -0.49, 0.0]], "hardest_pull_eV_per_Å": 5.35, "at_a_rise_of_Å": 0.58, "as_HfCl₂(OH)₂(OH₂)_comes_clear": {"angle_from_the_normal_deg": 12, "kinetic_energy_of_its_sideways_motion_eV": 0.04, "kinetic_energy_of_its_rotation_and_vibration_eV": 0.89, "kinetic_energy_of_the_slab_eV": 3.39, "largest_move_of_an_atom_of_the_slab_Å": 5.6}}, "tests_of_the_method": {"The frozen removal energy in r²SCAN on a shifted 2×2 mesh": {"eV": 24.8, "difference_eV": 0.04, "difference_%": 0.2}}, "structure": {"about": "In Å, with atoms counted from 0.", "cell": [[10.179, 0.0, 0.0], [0.0, 10.368, 0.0], [0.0, 0.0, 27.1]], "symbols": ["H", "H", "H", "H", "O", "O", "O", "O", "H", "H", "H", "H", "O", "O", "O", "O", "O", "O", "O", "O", "Hf", "Hf", "Hf", "Hf", "Hf", "Hf", "Hf", "Hf", "O", "O", "O", "O", "O", "O", "O", "O", "O", "O", "O", "O", "Hf", "Hf", "Hf", "Hf", "O", "O", "O", "O", "O", "O", "O", "O", "Hf", "Hf", "Hf", "Hf", "O", "O", "O", "O", "O", "O", "O", "O", "Hf", "Hf", "Hf", "Hf", "O", "O", "O", "O", "O", "O", "Cl", "H", "H", "Cl", "Cl", "H", "H", "H", "H", "H", "O", "O", "O", "O", "Hf", "Hf", "Hf", "Hf", "O", "O", "O", "O", "O", "O", "O", "O", "Hf", "Hf", "Hf", "Hf", "O", "O", "O", "O", "O", "O", "O", "O", "Hf", "Hf", "Hf", "Hf", "O", "O", "O", "O", "O", "O", "Cl", "H", "H", "Cl", "H", "H", "H", "H", "Cl", "H"], "positions": [[8.379, 7.145, 2.0], [3.289, 7.146, 2.0], [3.292, 1.962, 2.0], [8.381, 1.962, 2.001], [8.919, 6.507, 2.472], [3.829, 6.508, 2.472], [8.92, 1.324, 2.473], [3.831, 1.323, 2.473], [0.564, 5.377, 2.64], [0.565, 0.193, 2.641], [5.654, 0.192, 2.641], [5.653, 5.374, 2.643], [9.429, 9.07, 2.774], [4.34, 9.07, 2.774], [9.429, 3.885, 2.775], [4.339, 3.886, 2.775], [1.187, 5.975, 3.099], [6.277, 0.791, 3.099], [1.188, 0.791, 3.1], [6.276, 5.973, 3.1], [2.993, 4.966, 3.691], [8.083, 4.966, 3.691], [2.994, 10.15, 3.691], [8.083, 10.15, 3.691], [10.158, 7.59, 3.924], [5.069, 7.59, 3.924], [10.158, 2.406, 3.924], [5.069, 2.406, 3.925], [1.733, 8.621, 4.218], [6.823, 8.621, 4.218], [6.823, 3.437, 4.218], [1.733, 3.438, 4.218], [3.592, 6.409, 5.028], [8.681, 6.409, 5.028], [3.591, 1.225, 5.029], [8.681, 1.225, 5.029], [4.028, 9.07, 5.305], [9.117, 3.886, 5.32], [0.824, 6.815, 5.809], [5.904, 6.834, 5.823], [7.544, 7.961, 6.193], [2.455, 7.959, 6.185], [4.715, 5.394, 6.639], [9.794, 5.41, 6.646], [6.405, 4.274, 6.923], [1.284, 9.43, 6.947], [8.224, 6.521, 7.599], [3.135, 6.513, 7.599], [3.609, 9.028, 7.85], [8.703, 9.044, 7.91], [0.398, 6.141, 8.467], [5.461, 0.888, 8.49], [2.066, 10.148, 8.8], [7.151, 10.141, 8.828], [9.361, 7.556, 9.258], [4.265, 7.555, 9.229], [0.819, 8.752, 9.622], [5.978, 8.64, 9.53], [2.681, 6.458, 10.202], [7.809, 6.452, 10.18], [8.258, 9.117, 10.55], [3.2, 9.14, 10.398], [10.136, 6.796, 11.106], [4.992, 6.863, 11.092], [6.686, 7.913, 11.397], [1.671, 7.984, 11.399], [8.969, 0.207, 11.884], [3.766, 0.217, 11.876], [5.502, 4.252, 12.079], [0.311, 9.265, 12.288], [7.304, 6.334, 12.601], [2.161, 6.432, 12.708], [9.621, 11.24, 13.941], [2.865, 8.949, 12.831], [0.834, 8.616, 15.082], [0.472, 9.143, 13.281], [2.27, 1.44, 13.655], [7.836, 8.863, 13.6], [4.627, 0.865, 14.18], [7.099, 6.336, 13.549], [9.927, 12.123, 14.27], [9.996, 10.556, 14.543], [2.576, 8.95, 13.767], [5.788, -0.676, 12.979], [4.028, 3.886, 5.305], [9.117, -1.298, 5.32], [0.824, 1.631, 5.809], [5.904, 1.65, 5.823], [7.544, 2.777, 6.194], [2.455, 2.775, 6.185], [4.715, 0.21, 6.639], [9.794, 0.225, 6.646], [6.405, -0.91, 6.923], [1.284, 4.246, 6.947], [8.224, 1.337, 7.599], [3.135, 1.329, 7.6], [3.609, 3.844, 7.85], [8.703, 3.86, 7.911], [0.398, 0.957, 8.467], [5.461, -4.296, 8.49], [2.066, 4.964, 8.8], [7.151, 4.957, 8.828], [9.361, 2.372, 9.258], [4.265, 2.371, 9.229], [0.819, 3.568, 9.622], [5.978, 3.456, 9.53], [2.681, 1.274, 10.202], [7.809, 1.268, 10.18], [8.258, 3.933, 10.55], [3.2, 3.955, 10.398], [10.136, 1.612, 11.106], [4.992, 1.679, 11.092], [6.686, 2.729, 11.397], [1.671, 2.799, 11.399], [8.969, -4.977, 11.884], [3.766, -4.968, 11.876], [5.502, -0.932, 12.079], [0.311, 4.08, 12.288], [7.304, 1.15, 12.601], [2.161, 1.248, 12.708], [9.621, 6.056, 13.941], [2.865, 3.765, 12.831], [0.834, 3.432, 15.082], [0.472, 3.959, 13.282], [2.27, -3.744, 13.655], [4.627, -4.319, 14.18], [7.1, 1.152, 13.55], [9.996, 5.372, 14.543], [2.576, 3.766, 13.767], [5.787, -5.861, 12.979], [7.836, -6.689, 13.6], [-0.252, 6.939, 14.27]], "held_atoms": [0, 1, 2, 3, 4, 5, 6, 7, 8, 9, 10, 11, 12, 13, 14, 15, 16, 17, 18, 19, 20, 21, 22, 23, 24, 25, 26, 27, 28, 29, 30, 31, 32, 33, 34, 35], "kicked_atoms": [66, 72, 80, 81], "direction_of_the_kick": [0, 0, 1], "moves_of_over_0.2_Å_by_the_end_of_the_trial_at_13.62_eV": {"O 49": [0.03, 0.04, -0.2], "O 51": [0.09, 0.17, -0.13], "Hf 53": [0.09, 0.11, -0.16], "O 57": [-0.17, 0.21, -0.13], "O 60": [-0.08, -0.01, -0.36], "O 63": [0.12, 0.02, -0.23], "Hf 64": [0.02, 0.19, -0.4], "Hf 65": [0.12, -0.13, -0.14], "Hf 66": [0.84, 0.24, 7.48], "Hf 67": [0.01, -0.06, 0.23], "O 69": [0.52, 0.25, 6.52], "O 70": [0.09, 0.59, -0.01], "O 71": [0.21, 0.02, -0.07], "O 72": [-2.05, 4.16, 6.57], "O 73": [-0.63, 0.14, -0.07], "Cl 74": [0.33, 4.02, 3.68], "H 75": [0.74, -0.44, 5.87], "Cl 77": [1.25, 1.65, 7.81], "Cl 78": [-0.18, -0.78, 0.31], "H 79": [-0.37, 0.26, -0.31], "H 80": [-1.84, 3.25, 7.05], "H 81": [-1.97, 4.23, 5.36], "H 82": [-0.87, 0.19, -0.13], "H 83": [0.19, -0.33, 0.22], "O 99": [0.09, 0.19, -0.18], "O 105": [-0.1, 0.26, 0.13], "O 107": [-0.14, 0.14, -0.17], "O 110": [-0.02, 0.28, -0.04], "O 111": [0.05, -0.1, 0.19], "Hf 114": [-0.07, 0.25, 0.0], "Hf 115": [0.2, -0.03, -0.14], "O 116": [0.19, -0.08, 0.19], "O 117": [0.14, 0.31, -0.14], "O 118": [0.83, -0.57, 5.71], "O 119": [0.13, 0.11, 0.15], "O 120": [-0.04, 0.06, -0.31], "Cl 122": [-0.67, -5.56, -0.29], "H 123": [0.38, 0.77, -0.32], "H 124": [0.28, 0.08, -0.1], "Cl 125": [0.24, 0.16, -0.02], "H 126": [0.09, -0.45, 4.94], "H 127": [0.04, 1.81, -0.67], "H 128": [0.8, -0.15, -0.16], "Cl 130": [-0.1, -0.79, -0.16], "H 131": [-0.67, -0.98, 0.26]}}, "run_times": ["r²SCAN relaxation in VASP (132 atoms): 772 s on 32 vCPUs (AMD EPYC).", "single point in VASP (r²SCAN), 11 runs (121 to 132 atoms): 224 to 1,423 s each on 32 vCPUs (AMD EPYC, Intel Xeon).", "single points of a free atom or molecule in VASP, in several spin states (r²SCAN), 8 runs (4 to 11 atoms): 253 to 651 s each on 16 vCPUs (AMD EPYC, Intel Xeon).", "a leg of a r²SCAN trajectory in VASP, 36 runs (132 atoms): 490 to 4,795 s each on 32 vCPUs (AMD EPYC, Intel Xeon).", "single points in VASP (r²SCAN, r²SCAN+rVV10, PBEsol, RPBE), 2 runs (128 to 132 atoms): 202 to 667 s each on 32 vCPUs (AMD EPYC).", "single points of a free atom or molecule in VASP, in several spin states (r²SCAN, r²SCAN+rVV10, PBEsol, RPBE) (4 atoms): 496 s on 16 vCPUs (AMD EPYC).", "r²SCAN single point in VASP, with Bader's charges by critic2 (132 atoms): 528 s on 32 vCPUs (AMD EPYC).", "single points in VASP (r²SCAN, HSE06), 2 runs (128 to 132 atoms): 819 to 5,014 s each on 32 vCPUs (AMD EPYC).", "single points of a free atom or molecule in VASP, in several spin states (r²SCAN, HSE06) (4 atoms): 558 s on 16 vCPUs (AMD EPYC)."]}